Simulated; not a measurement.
{"formula": "BaYCuCoO5", "space_group": "P4/nmm", "property": "relaxed structure and formation energy", "method": {"name": "r²SCAN+U (U = 3 eV on Cu and 2.3 eV on Co)", "program": "dft", "known_error": "On oxides, oxysalts and halides of mono- and divalent Cu in our tests, each left out of the fit of its elements' energies, it missed measured formation enthalpies by 0.02 eV per atom on average. Its competing phases and elements may have used any of our builds. Put on one zero, their energies agreed within 0.13 meV per atom in nine of ten, but about one magnetic run in fifty ended in another state."}, "notes": ["A learned potential took the relaxation's first steps, and DFT finished it. No distortion of lower symmetry was looked for, except any that an order of spins or orbitals brings, so the crystal may be unstable against one.", "The hull is built from a list of measured and predicted phases of these elements, in the same method. Most of those were relaxed by a learned potential and then loosely by DFT, which in a few left the potential's cell as it was.", "The energies of the metals with a U, and of O₂, F₂ and Cl₂, each have a shift that is fitted to measured formation enthalpies.", "A label such as O1 counts that element's sites, in the structure's order.", "The relaxed crystal is itself among the listed phases, one from the Materials Project.", "Its gap is called direct or indirect in the zone of the magnetic cell, which is twice as large as the crystal's primitive cell and folds its bands.", "In our tests on ten oxides and oxychlorides of divalent Cu, the gap in r²SCAN with a U missed measured ones by 0.4 eV on average, and was from 1.0 too narrow to 0.4 too wide.", "r²SCAN+U can choose the wrong magnetic order, or give one to a crystal that really has none.", "Where Cu is beyond divalent, the gap and the moments can be false: r²SCAN with a U gave both to LaCuO₃, whose films are paramagnetic metals (Wang et al., arXiv:2504.07369, 2025)."], "caution": "Some of these results are doubtful; see the notes after them.", "values": {"formation_energy_eV_per_atom": -2.314, "energy_above_hull_meV_per_atom": 5, "band_gap_eV": 1.2, "gap_is_direct": false, "least_direct_gap_eV": 1.64, "density_g_per_cm3": 6.27, "volume_Å3_per_atom": 12.62, "magnetic_order": "antiferromagnetic", "kind_of_order_is_decided_in_this_method": true, "net_moment_μB_per_formula_unit": 0.0, "dimensions_of_bonding": 3, "is_polar": false, "nearest_neighbours_Å": {"Co–O": 1.79, "Cu–O": 1.97, "Y–O": 2.4, "Ba–O": 2.75}, "neighbours": {"Ba": "12 O (4 at 2.75 and 8 at 3.06 Å) [BaO₁₂ cuboctahedron]", "Y": "8 O at 2.40 Å [YO₈ cube]", "Cu": "5 O (4 at 1.97 and 1 at 2.26 Å) [CuO₅ square pyramid]", "Co": "5 O (1 at 1.79 and 4 at 1.98 Å) [CoO₅ square pyramid]", "O1": "1 Co at 1.79 Å, 1 Cu at 2.26 Å (Co–O–Cu 180°) and 4 Ba at 2.75 Å", "O2": "1 Cu at 1.97 Å, 1 Co at 1.98 Å (Cu–O–Co 160°), 2 Y at 2.40 Å and 2 Ba at 3.06 Å"}, "shortest_distances_of_other_pairs_Å": {"Y–Cu": 3.18, "Y–Co": 3.33, "Ba–Co": 3.33, "Ba–Cu": 3.49, "Cu–Co": 3.5, "Ba–Y": 3.77, "Ba–Ba": 3.88, "Y–Y": 3.88}, "lowest_mixture_of_other_formulas": [{"formula": "BaY2CuO5", "space_group": "Pnma", "share_of_atoms": 0.438, "formation_energy_eV_per_atom": -3.066, "structure_is_from": "the Materials Project"}, {"formula": "Ba6Y2Co4O15", "space_group": "P2/c", "share_of_atoms": 0.188, "formation_energy_eV_per_atom": -2.565, "structure_is_from": "the Materials Project"}, {"formula": "Co3O4", "space_group": "Fd-3m", "share_of_atoms": 0.146, "formation_energy_eV_per_atom": -1.309, "structure_is_from": "the Materials Project"}, {"formula": "CuO", "space_group": "C2/c", "share_of_atoms": 0.125, "formation_energy_eV_per_atom": -0.813, "structure_is_from": "the Materials Project"}, {"formula": "BaCoO3", "space_group": "P6_3/mmc", "share_of_atoms": 0.104, "formation_energy_eV_per_atom": -1.956, "structure_is_from": "the Materials Project"}], "energy_above_that_mixture_meV_per_atom": 5}, "structure": {"origin_choice": 2, "cell": {"a": 5.487, "c": 7.543}, "sites": [["Ba", "2a", 0.75, 0.25, 0], ["Y", "2b", 0.75, 0.25, 0.5], ["Cu", "2c", 0.25, 0.25, 0.286], ["Co", "2c", 0.25, 0.25, 0.7497], ["O", "2c", 0.25, 0.25, 0.9868], ["O", "8j", 0.0022, 0.0022, 0.6865]], "relaxed_in": "r²SCAN+U (U = 3 eV on Cu and 2.3 eV on Co)", "before_relaxation": {"source": "a calculated one from the Alexandria database", "space_group": "P4/nmm", "origin_choice": 2, "cell": {"a": 5.525, "c": 7.668}, "sites": [["Ba", "2a", 0.75, 0.25, 0], ["Y", "2b", 0.75, 0.25, 0.5], ["Cu", "2c", 0.25, 0.25, 0.29], ["Co", "2c", 0.25, 0.25, 0.7485], ["O", "2c", 0.25, 0.25, 0.9836], ["O", "8j", 0.0023, 0.0023, 0.6855]]}}, "notes_on_the_results": {"notes": ["Through its 12 O, Ba shares faces with 4 Ba, 2 Y, 4 Cu and 4 Co, and corners with 4 Ba and 8 Y. Through its 8 O, Y shares faces with 2 Ba, edges with 4 Y, 4 Cu and 4 Co, and corners with 8 Ba. Through its 5 O, Cu shares faces with 4 Ba, edges with 4 Y, and corners with 5 Co. Through its 5 O, Co shares faces with 4 Ba, edges with 4 Y, and corners with 5 Cu.", "The formation energy is relative to bcc Ba, hcp Y (ferromagnetic in r²SCAN, unlike the real metal; the moments lower that metal by about 40 meV per Y atom), Cu's fitted energy, Co's fitted energy and O₂'s fitted energy.", "Another structure of this formula, one from the Materials Project in space group P4mm, lies 5 meV per atom below the crystal, which counts as a tie, and has nearly the same volume.", "Occupations of the d shells' natural orbitals, out of 1 for each spin, with U = 2.3 eV on Co and 3 eV on Cu: Cu, majority 1.00, 0.99 × 2, 0.98 × 2 and minority 1.00 × 3, 0.96, 0.43; Co, majority 1.00 × 3, 0.99, 0.98 and minority 1.00, 0.39, 0.24, 0.22 × 2.", "The electrons with a U may settle in several states, and this is the lowest that a search found in this cell."]}, "run_times": {"relaxation_and_ground_state": ["The learned potential PET-OMat, first guess at the structure, which DFT may not use (18 atoms): 8 s on 4 vCPUs (AMD EPYC).", "r²SCAN+U single point, 14 runs: from 13 s (18 atoms, 108 k-points, light settings) to 37 s (18 atoms, 108 k-points, spin-polarised, light settings) on 4 vCPUs (AMD EPYC), summing to 6.2 min.", "r²SCAN+U single point, 15 runs (spin-polarised): from 17 s (36 atoms, 72 k-points, light settings) to 46 s (36 atoms, 90 k-points, light settings) on 16 vCPUs (AMD EPYC), summing to 6.9 min.", "r²SCAN+U search for the lowest filling of the orbitals, 2 runs (spin-polarised, light settings): 17 s (36 atoms, 9 k-points) and 1.7 min (18 atoms, 18 k-points) on 4 vCPUs (AMD EPYC).", "r²SCAN+U relaxation, 6 runs: from 15 s (18 atoms, 36 k-points, spin-polarised, 6 steps) to 23 s (36 atoms, 18 k-points, spin-polarised, 6 steps) on 16 vCPUs (AMD EPYC), summing to 1.9 min.", "r²SCAN+U single point (18 atoms, 36 k-points, spin-polarised): 25 s on 4 vCPUs (AMD EPYC).", "r²SCAN+U single point with band energies, 3 runs (36 atoms, 100 k-points, spin-polarised): from 30 s (bands at 11 k-points) to 36 s (bands at 26 k-points) on 16 vCPUs (AMD EPYC), summing to 98 s.", "Together these used 3.3 vCPU-hours."]}}